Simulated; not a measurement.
{"formula": "La3SbS6", "space_group": "Cmc2_1", "property": "dielectric response", "method": {"name": "r²SCAN perturbation theory for the field, and r²SCAN+rVV10 finite displacements for the vibrations, at 0 K", "program": "dft", "known_error": "In our tests against measurements, in r²SCAN, electronic permittivities of main-group and closed-shell compounds were typically 4% too high (65 crystals)."}, "notes": ["The indices and the reflectance, at normal incidence, hold well below the gap and above the vibrations, and the polarisability is by Clausius and Mossotti's relation. A single permittivity is a mean over directions, and the single index and the reflectance follow from the mean electronic permittivity. The principal indices are listed lowest first, and the birefringence is their spread.", "Tensors have x along a and y in the plane of a and b, and a Born tensor is that of the atom at its site's listed position, with a row for each direction of the field. An element's sites are numbered in the structure's order.", "The listed frequencies are harmonic, at Γ and transverse, with each degenerate set given once, and a negative one is imaginary. Stability away from Γ wasn't calculated.", "The values leave out spin–orbit coupling.", "The remaining notes are on the crystal's structure and ground state.", "The gap in r²SCAN+rVV10 is typically 20 to 30% too narrow, by our tests."], "structure": {"cell": {"a": 11.065, "b": 13.846, "c": 7.078}, "sites": [["La", "4a", 0, 0.0998, 0], ["La", "8b", 0.186, 0.3979, 0.0814], ["Sb", "4a", 0, 0.326, 0.6091], ["S", "4a", 0, 0.2699, 0.2306], ["S", "4a", 0, 0.4849, 0.8358], ["S", "8b", 0.162, 0.2412, 0.7846], ["S", "8b", 0.1638, 0.024, 0.2892]], "relaxed_in": "r²SCAN+rVV10", "starting_structure": "a calculated one from the Alexandria database"}, "values": {"static_permittivity": null, "electronic_permittivity": 6.99, "ionic_permittivity": null, "refractive_index": 2.64, "principal_refractive_indices": [2.49, 2.649, 2.783], "birefringence": 0.293, "reflectance_below_the_gap": 0.203, "electronic_polarisability_Å3_per_formula_unit": 43.1, "static_permittivity_tensor": null, "electronic_permittivity_tensor": [[6.2, 0, 0], [0, 7.02, 0], [0, 0, 7.75]], "born_charges_e": [{"site": "La1", "mean": 4.21, "tensor": [[3.45, 0, 0], [0, 4.84, -0.17], [0, 0.4, 4.35]]}, {"site": "La2", "mean": 4.01, "tensor": [[4.49, 0.39, 0.48], [-0.17, 3.6, -0.37], [0.01, -0.36, 3.95]]}, {"site": "Sb", "mean": 3.93, "tensor": [[2.38, 0, 0], [0, 3.53, 0.31], [0, 0.4, 5.87]]}, {"site": "S1", "mean": -3.06, "tensor": [[-2.15, 0, 0], [0, -2.62, -1.31], [0, -0.48, -4.4]]}, {"site": "S2", "mean": -2.92, "tensor": [[-2.35, 0, 0], [0, -3.08, -0.41], [0, -0.64, -3.35]]}, {"site": "S3", "mean": -2.39, "tensor": [[-2.3, 0.81, -0.28], [1.18, -2.57, 0.2], [-0.2, 0.22, -2.29]]}, {"site": "S4", "mean": -2.7, "tensor": [[-2.86, -0.1, -0.27], [-0.01, -2.36, 0.02], [0.01, -0.19, -2.89]]}], "infrared_active_frequencies_cm-1": [46, 65, 66, 69, 76, 80, 82, 87, 89, 89, 99, 121, 121, 123, 131, 134, 147, 147, 161, 175, 175, 180, 181, 184, 185, 194, 196, 208, 212, 214, 215, 221, 223, 225, 233, 245, 256, 257, 264, 286, 290, 291, 318, 321], "permittivity_that_each_adds": null, "other_optical_frequencies_cm-1": [-41, 67, 81, 99, 101, 152, 171, 174, 199, 206, 217, 268, 303], "highest_polar_longitudinal_frequency_cm-1": 340}, "ground_state": {"method": "r²SCAN+rVV10", "program": "dft", "energy_above_hull_meV_per_atom": 49, "magnetic_order": "none"}, "notes_on_the_results": {"notes": ["The static permittivity is too unsure to count as a result. A vibration at Γ is imaginary, at 41i cm⁻¹, so in r²SCAN+rVV10 the crystal would distort, unless zero-point motion or heat holds it. The ions' response holds only at a minimum. Moving the atoms along the vibration at 41i cm⁻¹ would lower the space group to P2_1. As calculated, the static permittivity would be 14.1 along a, 17.7 along b and 34.3 along c, with a mean of 22.0.", "The lowest optical vibration's kinetic energy is 61% Sb and 34% S, and the highest one's 89% S.", "By site, the lowest vibration's kinetic energy is 61% Sb and 29% S3."]}, "run_times": {"this_property": ["r²SCAN+rVV10 finite-difference Γ-point phonons with their ground state (20 atoms, 32 k-points): 7.8 min on 16 vCPUs (Intel Xeon).", "r²SCAN DFPT permittivity and Born charges with their ground state (20 atoms, 32 k-points, further k-points of its own for the field's response): 2.0 min on 4 vCPUs (Intel Xeon Platinum 8488C).", "Together these used 2.2 vCPU-hours."]}}